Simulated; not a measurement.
{"formula": "Ni2Cu8Au", "space_group": "C2/m", "property": "orbital make-up of the electronic states", "method": {"name": "r²SCAN, with Löwdin's projections of the states", "program": "our DFT code", "known_error": "In our tests on 61 crystals, our DFT code and VASP agreed within 0.05 eV on a centre and 1 point on a share nine times in ten, but another choice of orbitals often changes a share by 10 to 60% of itself, and typically moves a centre by 0.1 eV, or by 0.3 for an early metal's d and 0.7 for a metal's p."}, "notes": ["Our DFT code projects the states on free atoms' orbitals, made orthogonal by Löwdin's method, and our own script averages over energy, so counts and shares are approximate.", "A shell's centre is the mean energy of the middle 80% of its filled states, over all its element's atoms, and its marks are the means around their 10% and 90% points. Its count includes its share of the bonds, so a formally empty shell has one too.", "Energies are from the Fermi level, and states are counted down to −12 eV. A shell may have gaps between its marks, so its centre is a mean and needn't be a level. Weight in a distant band can pull a mark far out, and the centre too.", "Densities of states are of both spins, and are converged to about 5%, except beside narrow peaks and in dips. Those at the Fermi level are averaged over about 0.1 eV, so beside a steep edge they take in its tail.", "The rest of the states lies in shells that aren't named, such as most elements' outer s, or in no orbital, as between the atoms. Most metals' empty p shells aren't projected on, so their neighbours' counts and shares take in part of that weight.", "These states are calculated without spin–orbit coupling, which would split Au 5d."], "values": {"filled_shells": {"Ni 3d": {"electrons_per_atom": 9.0, "centre_eV": -1.44, "lower_mark_eV": -3.6, "upper_mark_eV": -0.5}, "Cu 3d": {"electrons_per_atom": 9.8, "centre_eV": -2.93, "lower_mark_eV": -4.5, "upper_mark_eV": -1.6}, "Au 5d": {"electrons_per_atom": 9.7, "centre_eV": -5.29, "lower_mark_eV": -6.5, "upper_mark_eV": -2.3}}, "states_at_the_fermi_level_per_eV_per_atom": 0.42, "mean_states_per_eV_per_atom_in_ranges_from_the_fermi_level": {"−1.5 to 0 eV": 1.21, "−0.3 to 0 eV": 0.47, "0 to 0.3 eV": 0.39, "0 to 1.5 eV": 0.31}, "shares_at_the_fermi_level_percent": {"Ni 3d": 41, "Cu 3d": 20, "Au 5d": 2, "the rest": 37}, "states_at_the_fermi_level_per_eV_per_atom_of_its_element": {"Ni 3d": 0.97, "Cu 3d": 0.12, "Au 5d": 0.075}}, "structure": {"cell": {"a": 13.078, "b": 3.604, "c": 5.709, "beta": 105.06}, "sites": [["Ni", "4i", 0.2712, 0, 0.3659], ["Cu", "4i", 0.0957, 0, 0.4654], ["Cu", "4i", 0.1864, 0, 0.9101], ["Cu", "4i", 0.3572, 0, 0.8042], ["Cu", "4i", 0.4498, 0, 0.2826], ["Au", "2a", 0, 0, 0]], "relaxed_in": "r²SCAN", "starting_structure": "a calculated one from the Alexandria database"}, "ground_state": {"method": "r²SCAN", "program": "our DFT code", "energy_above_hull_meV_per_atom": 32, "magnetic_order": "none"}, "notes_on_the_results": {"notes": ["Within 1.5 eV of the Fermi level the density of states, per eV and atom and averaged over about 0.1 eV, is highest (1.90) at −1.40 eV. Within 1.5 eV of the Fermi level it is lowest (0.27) at +1.10 eV."]}, "run_times": {"this_property": ["Our DFT code, r²SCAN single point with density of states (11 atoms, 700 k-points, 4,332-point k-mesh for the density of states): 2.2 min on 16 vCPUs (Intel Xeon)."]}}